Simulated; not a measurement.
{"formula": "LaHf2N3", "space_group": "P-3m1", "property": "Bader charges", "method": {"name": "r²SCAN, with Bader's analysis of the density", "program": "our DFT code", "known_error": "In our tests on over 100 crystals, our DFT code's and VASP's mean charges of an element differed by 0.01 e in the median, and by about 0.3 e at most, in perchlorates, where our DFT code's match a calculation with all the electrons."}, "notes": ["Sites are numbered by element in the order of the structure's list, and are given only where an element's atoms differ by 0.05 e or more.", "A Bader charge is not an oxidation state: in a salt it's usually smaller, and in an alloy it also counts how the atoms share the space.", "Our own script averages the atoms' charges, and gives any maximum of the density on a bond between two like atoms of a non-metal or metalloid to those atoms.", "Electrons between the atoms, as in an electride, count as an atom's unless the density has a maximum there.", "The values leave out spin–orbit coupling."], "structure": {"cell": {"a": 3.283, "c": 8.619}, "sites": [["La", "1a", 0, 0, 0], ["Hf", "2d", "1/3", "2/3", 0.342], ["N", "1b", 0, 0, 0.5], ["N", "2d", "1/3", "2/3", 0.7825]], "relaxed_in": "r²SCAN", "starting_structure": "a calculated one from the Open Quantum Materials Database"}, "values": {"mean_charges_e": {"La": 1.21, "Hf": 2.24, "N": -1.9}, "charges_of_unlike_sites_e": {"N1": -1.95, "N2": -1.87}, "mean_basin_volumes_Å3": {"La": 19.5, "Hf": 11.0, "N": 13.0}}, "ground_state": {"method": "r²SCAN", "program": "our DFT code", "energy_above_hull_meV_per_atom": 0, "magnetic_order": "none"}, "run_times": {"this_property": ["Our DFT code, r²SCAN single point with Bader charges (6 atoms, 1,125 k-points): 6 s on 16 vCPUs (Intel Xeon)."]}}